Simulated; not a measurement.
{"material": "Ni₂Si on CdZnTe₂(110)", "family": "semiconductors under one contact", "design": {"semiconductor": "CdZnTe2", "face": "(110)", "contact": "Ni2Si"}, "name": "Ni₂Si on CdZnTe₂(110)", "semiconductor": "CdZnTe2", "semiconductor_face": "(110)", "contact": "Ni2Si", "contact_structure": "Co₂Si type", "contact_space_group": "Pnma", "spin": "none, so any magnetic order is left out", "terminating_element": null, "segregated_element": null, "method": "Periodic cells of alternating semiconductor and contact, each with two interfaces and its own orientation of the contact, which takes the strain. The learned potential PET-MAD chose each cell's endings and arrangement. Our DFT code then relaxed all but the semiconductor's middle in r²SCAN (PAW, 480 eV). A barrier joins r²SCAN's Fermi level to the bulk's HSE06 band edges through the electrostatic potential in that middle, with spin–orbit coupling in the valence edge. It and the interface energy are means of the cell's two interfaces. The interface energy is against the bulk semiconductor and the strained contact, whose strain energy is the learned potential's, at the chemical potentials given, which are in the middle of any range that is left free, and against the pure element for any added atoms. That with no reservoir has each cell at the potentials that favour it least, of those that the two crystals allow with the difference between the two mixed elements held as given. A relaxation has settled once its forces are under 0.12 eV/Å and the next step promises under 0.03 eV, or once they are under 0.35 eV/Å and two steps have gained under 0.03 eV.", "check_against_measurements": {"summary": "The calculated electron barriers were compared with 84 published values, for cleanly laid metals and a few silicides on 16 semiconductors, and their difference between two semiconductors under one contact was 0.42 eV off (root mean square), or 0.38 eV without two partly finished cases. Diamond, SiC, GaN and ZnO were then set aside, as their barriers had been 0.6 to 1.2 eV off in separate checks of changing the contact, and on the other eleven it was 0.30 eV off, against 0.58 eV for predicting none, with barriers that were 0.16 eV too low on average, and nearly 0.4 eV on ZnS, ZnTe and CdTe. The difference between two contacts on one III–V crystal was worse than predicting none, and so was that between two nitrides or other such compounds on Si or Ge. On Ge, counting a later comparison, six of the seven contacts that were calculated under 0.35 eV measure 0.49 to 0.60. The ordered alloys, InAs, GaSb, AlSb, AlP, BP, BAs, BeTe, CdSe, the polar faces of CdS, compound contacts on any of these but Si and Ge, hole barriers, interface energies and the effect of changing the face are unchecked.", "properties": {"electron barrier": {"bar": "missed, with an error in a change of 0.42 eV, against a bar of 0.40 and 1.50 for predicting no change, once two partly finished cases are counted", "least_change_taken_as_resolved": "0.45 eV"}}, "failed": {"a barrier's change between two contacts on one III–V crystal": "an error in a change of 0.22 eV, against a bar of 0.40 and 0.17 for predicting no change", "a barrier's change between two nitrides or other such compounds on Si or Ge": "an error in a change of 0.36 eV, against a bar of 0.40 and 0.26 for predicting no change"}}, "notes": ["with one cell, the barrier is that of the arrangement found, and another search could give a different one", "every interface is clean and at 0 K; the search lets the outer 3 to 4 Å of each crystal mix, which for a reactive metal can take up most or all of the contact, as that may be only 11 Å thick", "the search is short and can miss the lowest arrangement, and the barriers have no image lowering or band bending", "the k-mesh is shifted to leave out the zone's centre, so states at a band's very edge aren't sampled; a negative barrier means that the Fermi level lies in the band, and its size is rough", "VASP supplied the band edges' small steps from the k-mesh to the true extrema, and the spin–orbit shift", "the two mixed elements' chemical potentials differ as the energies of formation of CdTe and ZnTe do, or as nearly as the contact allows", "CdZnTe₂ is an ordered crystal, which stands for the alloy with equal parts", "a parent compound's calculated gap is 0.2 to 0.4 eV too narrow, so this crystal's is probably narrower than the real alloy's"], "electron_barrier_eV": 0.55, "hole_barrier_eV": 0.93, "hse06_band_gap_eV": 1.48, "interface_energy_J_per_m2": 1.41, "interface_energy_with_no_reservoir_J_per_m2": 1.69, "values_are": "means over the cells", "cells_without_a_result": 0, "barrier_standard_error_eV": 0.14, "barrier_standard_error_is": "from the 0.14 eV by which such a contact's cells usually scatter", "chemical_potentials_against_the_elements_eV": {"Cd": -0.56, "Zn": -0.56, "Te": -0.56, "Ni": -0.4, "Si": -0.79}, "cells": [{"contact_face": "(001)", "contact_strains_percent": [5.2, -1.1], "area_angstrom2": 57.0, "formula": "Cd12Ni53Si24Te26Zn14", "electron_barrier_eV": 0.55, "hole_barrier_eV": 0.93, "interface_energy_J_per_m2": 1.41, "k_mesh": [4, 4, 1], "largest_force_eV_per_angstrom": 0.07, "relaxation_settled": true, "thickest_mixed_layer_angstrom": 0.0, "contact_atoms": 77, "contact_atoms_over_3.6_angstrom_from_the_semiconductors": 54, "structure_from_the_learned_potential": {"lattice_angstrom": [[0.0, 6.376, 0.0], [-8.936, 0.0, 0.0], [0.073, 0.202, 43.518]], "species": ["Si", "Si", "Si", "Ni", "Ni", "Ni", "Ni", "Ni", "Ni", "Si", "Si", "Si", "Ni", "Ni", "Ni", "Ni", "Ni", "Zn", "Zn", "Te", "Te", "Te", "Te", "Cd", "Cd", "Zn", "Te", "Zn", "Te", "Te", "Cd", "Te", "Cd", "Zn", "Te", "Zn", "Te", "Te", "Cd", "Te", "Cd", "Zn", "Te", "Zn", "Te", "Te", "Cd", "Te", "Cd", "Zn", "Te", "Zn", "Te", "Te", "Cd", "Te", "Cd", "Te", "Zn", "Zn", "Te", "Cd", "Cd", "Te", "Te", "Te", "Te", "Zn", "Zn", "Ni", "Ni", "Ni", "Ni", "Ni", "Ni", "Si", "Si", "Si", "Ni", "Ni", "Ni", "Ni", "Ni", "Ni", "Si", "Si", "Si", "Ni", "Ni", "Ni", "Ni", "Ni", "Ni", "Si", "Si", "Si", "Ni", "Ni", "Ni", "Ni", "Ni", "Ni", "Si", "Si", "Si", "Ni", "Ni", "Ni", "Ni", "Ni", "Ni", "Si", "Si", "Si", "Ni", "Ni", "Ni", "Ni", "Ni", "Ni", "Si", "Si", "Si", "Ni", "Ni", "Ni", "Ni", "Ni", "Ni"], "cartesian_positions_angstrom": [[-6.719, 4.884, -16.234], [-0.75, 2.631, -16.218], [-3.664, 0.513, -16.179], [-5.418, 3.042, -15.908], [-8.371, 0.773, -15.898], [-2.405, 5.036, -15.743], [-7.943, 3.423, -15.039], [-4.874, 5.412, -14.952], [-1.81, 1.015, -14.945], [-6.589, 1.532, -14.686], [-0.467, 5.518, -14.559], [-3.659, 3.594, -14.446], [-7.17, 5.742, -14.134], [-4.33, 1.444, -14.164], [-1.394, 3.427, -14.125], [-5.857, 3.477, -13.522], [-8.67, 1.413, -13.519], [-8.257, 4.01, -12.675], [-5.158, 5.716, -12.574], [-2.176, 1.602, -12.486], [-6.72, 1.645, -11.892], [-0.092, 5.024, -10.201], [-4.478, 4.97, -10.059], [-2.253, 3.235, -10.08], [-6.798, 3.468, -9.6], [-4.416, 0.014, -7.808], [-6.704, 1.404, -7.749], [-8.963, -0.009, -7.816], [-2.221, 1.496, -7.862], [-4.468, 4.912, -5.585], [-6.702, 3.188, -5.585], [-8.936, 4.912, -5.585], [-2.234, 3.188, -5.585], [-4.468, 0.0, -3.351], [-6.702, 1.464, -3.351], [-8.936, 0.0, -3.351], [-2.234, 1.464, -3.351], [-4.468, 4.912, -1.117], [-6.702, 3.188, -1.117], [-8.936, 4.912, -1.117], [-2.234, 3.188, -1.117], [-4.468, 0.0, 1.117], [-6.702, 1.464, 1.117], [-8.936, 0.0, 1.117], [-2.234, 1.464, 1.117], [-4.468, 4.912, 3.351], [-6.702, 3.188, 3.351], [-8.936, 4.912, 3.351], [-2.234, 3.188, 3.351], [-4.468, 0.0, 5.585], [-6.702, 1.464, 5.585], [-8.936, 0.0, 5.585], [-2.234, 1.464, 5.585], [-4.482, 4.928, 7.844], [-6.691, 3.179, 7.81], [-8.914, 4.923, 7.83], [-2.232, 3.233, 7.75], [-2.226, 1.438, 9.938], [-8.889, 0.033, 10.048], [-4.475, 6.399, 10.075], [-6.686, 1.509, 10.099], [-2.306, 3.472, 11.808], [-6.728, 3.298, 12.27], [-0.019, 5.017, 12.306], [-4.527, 5.035, 12.435], [-2.174, 1.749, 14.169], [-6.486, 1.677, 14.703], [-0.609, 5.865, 14.848], [-3.73, 4.179, 14.962], [-4.118, 1.638, 15.801], [-1.359, 3.612, 15.796], [-7.192, 5.868, 15.855], [-5.824, 3.648, 16.386], [-8.653, 1.642, 16.402], [-2.705, 5.898, 16.431], [-8.085, 3.856, 16.656], [-4.948, 5.759, 16.812], [-2.0, 1.662, 16.991], [-0.394, 5.661, 17.262], [-6.203, 1.294, 17.297], [-3.392, 3.582, 17.331], [-6.826, 5.222, 18.15], [-0.842, 3.226, 18.171], [-3.84, 0.997, 18.185], [-8.079, 0.743, 18.48], [-5.152, 2.882, 18.52], [-2.18, 5.053, 18.539], [-7.42, 2.926, 19.051], [-4.46, 5.07, 19.146], [-1.441, 0.832, 19.132], [-5.93, 0.803, 19.783], [-2.94, 2.948, 19.801], [-8.908, 5.081, 19.784], [-0.657, 2.89, 20.379], [-6.622, 4.995, 20.371], [-3.659, 0.774, 20.405], [-8.292, 1.017, 20.731], [-5.311, 3.124, 20.766], [-2.351, 5.274, 20.778], [-7.749, 3.438, 21.591], [-4.794, 5.582, 21.623], [-1.81, 1.338, 21.613], [-6.446, 1.559, 21.973], [-3.479, 3.709, 21.999], [-0.502, 5.844, 21.969], [-1.198, 3.66, 22.563], [-7.174, 5.773, 22.556], [-4.177, 1.535, 22.596], [-8.644, 1.538, 23.231], [-5.669, 3.66, 23.258], [-2.708, 5.768, 23.284], [-7.956, 3.714, 23.83], [-4.962, 5.843, 23.859], [-1.978, 1.55, 23.858], [-6.273, 1.331, 24.216], [-3.278, 3.441, 24.242], [-0.338, 5.583, 24.205], [-0.853, 3.115, 25.063], [-6.807, 5.266, 25.048], [-3.825, 1.028, 25.099], [-8.125, 0.765, 25.407], [-5.132, 2.901, 25.425], [-2.151, 4.985, 25.492], [-7.421, 2.938, 26.016], [-4.414, 5.09, 26.046], [-1.471, 0.79, 26.066], [-5.887, 0.837, 26.721], [-2.946, 2.932, 26.805], [-8.934, 5.048, 26.648]]}, "structure_relaxed_in_r2scan": {"lattice_angstrom": [[0.0, 6.376, 0.0], [-8.936, 0.0, 0.0], [0.079, 0.227, 43.526]], "species": ["Si", "Si", "Si", "Ni", "Ni", "Ni", "Ni", "Ni", "Ni", "Si", "Si", "Si", "Ni", "Ni", "Ni", "Ni", "Ni", "Zn", "Zn", "Te", "Te", "Te", "Te", "Cd", "Cd", "Zn", "Te", "Zn", "Te", "Te", "Cd", "Te", "Cd", "Zn", "Te", "Zn", "Te", "Te", "Cd", "Te", "Cd", "Zn", "Te", "Zn", "Te", "Te", "Cd", "Te", "Cd", "Zn", "Te", "Zn", "Te", "Te", "Cd", "Te", "Cd", "Te", "Zn", "Zn", "Te", "Cd", "Cd", "Te", "Te", "Te", "Te", "Zn", "Zn", "Ni", "Ni", "Ni", "Ni", "Ni", "Ni", "Si", "Si", "Si", "Ni", "Ni", "Ni", "Ni", "Ni", "Ni", "Si", "Si", "Si", "Ni", "Ni", "Ni", "Ni", "Ni", "Ni", "Si", "Si", "Si", "Ni", "Ni", "Ni", "Ni", "Ni", "Ni", "Si", "Si", "Si", "Ni", "Ni", "Ni", "Ni", "Ni", "Ni", "Si", "Si", "Si", "Ni", "Ni", "Ni", "Ni", "Ni", "Ni", "Si", "Si", "Si", "Ni", "Ni", "Ni", "Ni", "Ni", "Ni"], "cartesian_positions_angstrom": [[-6.705, 4.833, -16.25], [-0.75, 2.604, -16.241], [-3.675, 0.512, -16.191], [-5.412, 2.99, -15.926], [-8.356, 0.767, -15.918], [-2.405, 5.039, -15.77], [-7.905, 3.328, -15.081], [-4.883, 5.408, -14.944], [-1.829, 1.031, -14.982], [-6.566, 1.465, -14.669], [-0.5, 5.559, -14.564], [-3.644, 3.58, -14.492], [-7.194, 5.677, -14.186], [-4.309, 1.44, -14.168], [-1.362, 3.434, -14.176], [-5.87, 3.438, -13.544], [-8.666, 1.369, -13.515], [-8.262, 4.003, -12.726], [-5.287, 5.738, -12.563], [-2.137, 1.641, -12.499], [-6.753, 1.681, -11.826], [-0.068, 5.035, -10.168], [-4.474, 5.002, -10.071], [-2.245, 3.272, -10.1], [-6.778, 3.483, -9.584], [-4.416, 0.027, -7.817], [-6.706, 1.405, -7.73], [-8.976, 0.001, -7.826], [-2.227, 1.516, -7.863], [-4.468, 4.912, -5.585], [-6.702, 3.188, -5.585], [-8.936, 4.912, -5.585], [-2.234, 3.188, -5.585], [-4.468, 0.0, -3.351], [-6.702, 1.464, -3.351], [-8.936, 0.0, -3.351], [-2.234, 1.464, -3.351], [-4.468, 4.912, -1.117], [-6.702, 3.188, -1.117], [-8.936, 4.912, -1.117], [-2.234, 3.188, -1.117], [-4.468, 0.0, 1.117], [-6.702, 1.464, 1.117], [-8.936, 0.0, 1.117], [-2.234, 1.464, 1.117], [-4.468, 4.912, 3.351], [-6.702, 3.188, 3.351], [-8.936, 4.912, 3.351], [-2.234, 3.188, 3.351], [-4.468, 0.0, 5.585], [-6.702, 1.464, 5.585], [-8.936, 0.0, 5.585], [-2.234, 1.464, 5.585], [-4.488, 4.932, 7.834], [-6.695, 3.177, 7.827], [-8.912, 4.924, 7.82], [-2.238, 3.247, 7.757], [-2.23, 1.441, 9.92], [-8.891, 0.041, 10.049], [-4.483, 6.405, 10.082], [-6.688, 1.522, 10.111], [-2.305, 3.48, 11.802], [-6.74, 3.324, 12.305], [-0.025, 5.04, 12.302], [-4.518, 5.039, 12.418], [-2.164, 1.772, 14.105], [-6.46, 1.676, 14.737], [-0.678, 5.894, 14.852], [-3.735, 4.166, 14.998], [-4.084, 1.617, 15.774], [-1.355, 3.577, 15.802], [-7.207, 5.854, 15.848], [-5.792, 3.651, 16.434], [-8.64, 1.643, 16.443], [-2.718, 5.854, 16.463], [-8.07, 3.846, 16.701], [-4.968, 5.778, 16.813], [-1.986, 1.626, 16.977], [-0.4, 5.661, 17.256], [-6.213, 1.295, 17.308], [-3.355, 3.519, 17.362], [-6.813, 5.216, 18.165], [-0.848, 3.207, 18.185], [-3.829, 0.989, 18.181], [-8.066, 0.725, 18.495], [-5.146, 2.861, 18.535], [-2.174, 5.031, 18.548], [-7.425, 2.922, 19.066], [-4.456, 5.065, 19.138], [-1.428, 0.826, 19.136], [-5.929, 0.796, 19.838], [-2.949, 2.922, 19.858], [-8.892, 5.077, 19.798], [-0.658, 2.875, 20.379], [-6.612, 4.98, 20.371], [-3.636, 0.733, 20.386], [-8.299, 1.022, 20.745], [-5.322, 3.131, 20.77], [-2.342, 5.256, 20.778], [-7.774, 3.462, 21.596], [-4.809, 5.594, 21.633], [-1.812, 1.329, 21.622], [-6.478, 1.594, 21.98], [-3.507, 3.735, 22.004], [-0.506, 5.847, 21.967], [-1.218, 3.663, 22.54], [-7.179, 5.79, 22.538], [-4.186, 1.544, 22.554], [-8.657, 1.542, 23.278], [-5.687, 3.659, 23.27], [-2.708, 5.794, 23.296], [-7.979, 3.733, 23.819], [-4.964, 5.84, 23.863], [-2.01, 1.599, 23.843], [-6.267, 1.322, 24.201], [-3.301, 3.478, 24.233], [-0.35, 5.586, 24.198], [-0.861, 3.129, 25.054], [-6.796, 5.241, 25.045], [-3.826, 1.034, 25.086], [-8.095, 0.722, 25.415], [-5.13, 2.891, 25.421], [-2.138, 4.98, 25.499], [-7.415, 2.912, 25.962], [-4.405, 5.093, 26.042], [-1.46, 0.796, 26.007], [-5.878, 0.828, 26.7], [-2.947, 2.953, 26.77], [-8.928, 5.053, 26.672]]}}], "notes_on_the_results": {"notes": ["the search could add or remove atoms at the chemical potentials given, as if from a reservoir, and the interface energy includes what that gained; had the two crystals been their only source, with pure elements left over or the alloy's proportions shifted, the same cells would give 1.69 J/m², or less if those elements reacted in turn"]}, "run_times": ["structure search with the learned potential PET-MAD (129 atoms): 608 s on 16 vCPUs (Intel Xeon).", "r²SCAN relaxation in our DFT code (129 atoms): 189 s on 16 vCPUs (Intel Xeon).", "r²SCAN single point in our DFT code (129 atoms): 1,076 s on 16 vCPUs (AMD EPYC)."]}